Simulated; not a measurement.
{"formula": "Y2MgAg5", "space_group": "I4/mmm", "property": "orbital make-up of the electronic states", "method": {"name": "r²SCAN, with Löwdin's projections of the states", "program": "our DFT code", "known_error": "In our tests on 61 crystals, our DFT code and VASP agreed within 0.05 eV on a centre and 1 point on a share nine times in ten, but another choice of orbitals often changes a share by 10 to 60% of itself, and typically moves a centre by 0.1 eV, or by 0.3 for an early metal's d and 0.7 for a metal's p."}, "notes": ["Our DFT code projects the states on free atoms' orbitals, made orthogonal by Löwdin's method, and our own script averages over energy, so counts and shares are approximate.", "A shell's centre is the mean energy of the middle 80% of its filled states, over all its element's atoms, and its marks are the means around their 10% and 90% points. Its count includes its share of the bonds, so a formally empty shell has one too.", "Energies are from the Fermi level, and states are counted down to −12 eV, or −17 for Y 4d. A shell may have gaps between its marks, so its centre is a mean and needn't be a level. Weight in a distant band can pull a mark far out, and the centre too.", "Densities of states are of both spins, and are converged to about 5%, except beside narrow peaks and in dips. Those at the Fermi level are averaged over about 0.1 eV, so beside a steep edge they take in its tail.", "The d shell of Y is wide enough to take in part of the neighbours' states, so its weight in the filled states and at the Fermi level can be too high."], "caution": "Some of these results are doubtful; see the notes after them.", "values": {"filled_shells": {"Y 4d": {"electrons_per_atom": 2.2, "centre_eV": -2.09, "lower_mark_eV": -5.5, "upper_mark_eV": -0.3}, "Ag 4d": {"electrons_per_atom": 9.8, "centre_eV": -5.2, "lower_mark_eV": -6.0, "upper_mark_eV": -4.2}}, "states_at_the_fermi_level_per_eV_per_atom": 0.45, "mean_states_per_eV_per_atom_in_ranges_from_the_fermi_level": {"−1.5 to 0 eV": 0.38, "−0.3 to 0 eV": 0.43, "0 to 0.3 eV": 0.53, "0 to 1.5 eV": 0.6}, "shares_at_the_fermi_level_percent": {"Y 4d": 51, "Ag 4d": 6, "the rest": 43}, "states_at_the_fermi_level_per_eV_per_atom_of_its_element": {"Y 4d": 0.92, "Ag 4d": 0.042}}, "structure": {"cell": {"a": 4.983, "c": 13.402}, "sites": [["Y", "4e", 0, 0, 0.2593], ["Mg", "2a", 0, 0, 0], ["Ag", "2b", 0, 0, 0.5], ["Ag", "8g", 0, 0.5, 0.1105]], "relaxed_in": "r²SCAN", "starting_structure": "a calculated one from the Alexandria database"}, "ground_state": {"method": "r²SCAN", "program": "our DFT code", "energy_above_hull_meV_per_atom": 89, "magnetic_order": "none"}, "notes_on_the_results": {"notes": ["Within 1.5 eV of the Fermi level the density of states, per eV and atom and averaged over about 0.1 eV, is highest (0.75) at +0.60 eV. Within 1.5 eV of the Fermi level it is lowest (0.34) at −0.75 eV.", "The rest of the states lies in shells that aren't named, such as most elements' outer s, or in no orbital, as between the atoms. At the Fermi level it is so large that the named shells are a poor description. Most metals' empty p shells aren't projected on, so their neighbours' counts and shares take in part of that weight."]}, "run_times": {"this_property": ["Our DFT code, r²SCAN single point with density of states (8 atoms, 8×8×8 k-mesh, 14×14×14 k-mesh for the density of states): 25 s on 16 vCPUs (Intel Xeon)."]}}